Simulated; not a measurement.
{"series": "Impurities in place of the oxide's cation at interface 2, in a stack of orthorhombic Hf₀.₅Zr₀.₅O₂ between TiN(111) electrodes with 5.6 more O per nm², by the element", "what_changes": "the element", "about": "These values are gathered from the members' own records, and the series may have further members that aren't given here. A pair of members is compared in the methods that have both. The methods disagree on it if two put it in opposite orders, each by more than any stated margin, and it's otherwise too close to tell if one is within that margin. Signs are counted likewise. A percentage is null where the mean size is within the margin. Agreement between methods doesn't show that they're right.", "quantities": [{"quantity": "the formation energy at the electrode's Fermi level, with atoms from their elements, in eV", "methods_and_checks": ["Plane-wave PAW DFT, with waves that fade out about a cutoff of 510 eV and end at 561, a shifted 2×2×1 k-mesh and 0.2 eV of Gaussian smearing, extrapolated to none. The meta-GGA r²SCAN relaxed all the atoms, and so did the screened hybrid HSE06 for a defect that was put over 3.5 Å into the oxide. The other values, with the meta-GGA LAK's and the GGA PBEsol's, are single points on r²SCAN's structures. Each functional's last run had a search for lower electronic states, and a free spin unless a note says otherwise. A hybrid gives the oxide the widest gap of these, and is the least suited to the metal. Against 10 measured barriers for electrons, in stacks with stoichiometric interfaces, HSE06 was 1.34 eV off on average (42% of their size), mostly too low. That failed our check, as it did no better between like cases than predicting no change. Against 8 measured barriers for electrons, in stacks with oxidised interfaces, HSE06 was 0.80 eV off on average (25% of their size), mostly too low. That failed our check, as it did no better between like cases than predicting no change. A defect's shift of the barrier had the measured sign in 9 of 9 cases in HSE06, as a median over sites, though 7 of those medians were under 0.1 eV. No formation energy or size of a shift was checked. The cell is neutral, so any charge on the defect comes from the electrodes, whose Fermi level sets it. Every value is for this cell's 6.3 × 10¹³ defects per cm², with no correction to a lone defect. Inside the oxide that density favours smaller charges, lowers a positive defect's levels and raises a negative one's. No value has vibrations or temperature. The oxide's first layer at interface 1 is polarised the other way, which makes a head-to-head wall about 5 Å in, with an extra O atom. The Zr atoms at the head-to-head wall can trap electrons, which then count in the charge state of a defect beside them. The site lies 2.9 Å from the electrode's outer plane at interface 2, where Zr342 had six O."], "members": [{"member": "Al", "note": "In LAK, r²SCAN and PBEsol the oxide's inner atoms hold a little charge at the Fermi level, in the tails of the electrode's states or in states of their own. The clean oxide has filled states of its own in its gap, 1.1 eV under the Fermi level in r²SCAN. With a free spin HSE06 makes a false magnet of this electrode (0.19 μB on its average atom), so its values here have no spin.", "HSE06": 0.64, "LAK": 0.53, "r²SCAN": 0.69, "PBEsol": 0.89}, {"member": "La", "note": "In LAK, r²SCAN and PBEsol the oxide's inner atoms hold a little charge at the Fermi level, in the tails of the electrode's states or in states of their own. The clean oxide has filled states of its own in its gap, 1.1 eV under the Fermi level in r²SCAN. With a free spin HSE06 makes a false magnet of this electrode (0.19 μB on its average atom), so its values here have no spin.", "HSE06": -0.51, "LAK": -0.2, "r²SCAN": -0.42, "PBEsol": -0.58}, {"member": "Si", "note": "In LAK, r²SCAN and PBEsol the oxide's inner atoms hold a little charge at the Fermi level, in the tails of the electrode's states or in states of their own. The clean oxide has filled states of its own in its gap, 1.1 eV under the Fermi level in r²SCAN. With a free spin HSE06 makes a false magnet of this electrode (0.19 μB on its average atom), so its values here have no spin.", "HSE06": 2.37, "LAK": 2.55, "r²SCAN": 2.52, "PBEsol": 2.34}, {"member": "Ti", "note": "In LAK, r²SCAN and PBEsol the oxide's inner atoms hold a little charge at the Fermi level, in the tails of the electrode's states or in states of their own. The clean oxide has filled states of its own in its gap, 1.1 eV under the Fermi level in r²SCAN.", "LAK": 0.65, "r²SCAN": 0.87, "PBEsol": 1.2}], "agreement": {"margin": 0.05, "all methods": {"on_each_member's_sign": {"agree": 4, "disagree": 0}, "on_each_pair's_order": {"agree": 6, "disagree": 0}}, "r²SCAN against LAK": {"on_each_member's_sign": {"agree": 4, "disagree": 0}, "on_each_pair's_order": {"agree": 6, "disagree": 0}, "mean_difference": 0.0325, "mean_absolute_difference_as_percent_of_the_mean_size": 16.0, "mean_absolute_difference_in_changes_between_members_as_percent_of_their_mean_size": 18.0}, "PBEsol against LAK": {"on_each_member's_sign": {"agree": 4, "disagree": 0}, "on_each_pair's_order": {"agree": 6, "disagree": 0}, "mean_difference": 0.08, "mean_absolute_difference_as_percent_of_the_mean_size": 38.2, "mean_absolute_difference_in_changes_between_members_as_percent_of_their_mean_size": 40.1}, "HSE06 against LAK": {"on_each_member's_sign": {"agree": 3, "disagree": 0}, "on_each_pair's_order": {"agree": 3, "disagree": 0}, "mean_difference": -0.127, "mean_absolute_difference_as_percent_of_the_mean_size": 18.3, "mean_absolute_difference_in_changes_between_members_as_percent_of_their_mean_size": 15.3}}}, {"quantity": "the shift of the electron barrier at the nearer interface, in eV", "methods_and_checks": ["Plane-wave PAW DFT, with waves that fade out about a cutoff of 510 eV and end at 561, a shifted 2×2×1 k-mesh and 0.2 eV of Gaussian smearing, extrapolated to none. The meta-GGA r²SCAN relaxed all the atoms, and so did the screened hybrid HSE06 for a defect that was put over 3.5 Å into the oxide. The other values, with the meta-GGA LAK's and the GGA PBEsol's, are single points on r²SCAN's structures. Each functional's last run had a search for lower electronic states, and a free spin unless a note says otherwise. A hybrid gives the oxide the widest gap of these, and is the least suited to the metal. Against 10 measured barriers for electrons, in stacks with stoichiometric interfaces, HSE06 was 1.34 eV off on average (42% of their size), mostly too low. That failed our check, as it did no better between like cases than predicting no change. Against 8 measured barriers for electrons, in stacks with oxidised interfaces, HSE06 was 0.80 eV off on average (25% of their size), mostly too low. That failed our check, as it did no better between like cases than predicting no change. A defect's shift of the barrier had the measured sign in 9 of 9 cases in HSE06, as a median over sites, though 7 of those medians were under 0.1 eV. No formation energy or size of a shift was checked. The cell is neutral, so any charge on the defect comes from the electrodes, whose Fermi level sets it. Every value is for this cell's 6.3 × 10¹³ defects per cm², with no correction to a lone defect. Inside the oxide that density favours smaller charges, lowers a positive defect's levels and raises a negative one's. No value has vibrations or temperature. The oxide's first layer at interface 1 is polarised the other way, which makes a head-to-head wall about 5 Å in, with an extra O atom. The Zr atoms at the head-to-head wall can trap electrons, which then count in the charge state of a defect beside them. The site lies 2.9 Å from the electrode's outer plane at interface 2, where Zr342 had six O."], "members": [{"member": "Al", "note": "In LAK, r²SCAN and PBEsol the oxide's inner atoms hold a little charge at the Fermi level, in the tails of the electrode's states or in states of their own. The clean oxide has filled states of its own in its gap, 1.1 eV under the Fermi level in r²SCAN. With a free spin HSE06 makes a false magnet of this electrode (0.19 μB on its average atom), so its values here have no spin.", "HSE06": 0.13, "LAK": 0.11, "r²SCAN": 0.11, "PBEsol": 0.09}, {"member": "La", "note": "In LAK, r²SCAN and PBEsol the oxide's inner atoms hold a little charge at the Fermi level, in the tails of the electrode's states or in states of their own. The clean oxide has filled states of its own in its gap, 1.1 eV under the Fermi level in r²SCAN. With a free spin HSE06 makes a false magnet of this electrode (0.19 μB on its average atom), so its values here have no spin.", "HSE06": 0.16, "LAK": 0.13, "r²SCAN": 0.14, "PBEsol": 0.12}, {"member": "Si", "note": "In LAK, r²SCAN and PBEsol the oxide's inner atoms hold a little charge at the Fermi level, in the tails of the electrode's states or in states of their own. The clean oxide has filled states of its own in its gap, 1.1 eV under the Fermi level in r²SCAN. With a free spin HSE06 makes a false magnet of this electrode (0.19 μB on its average atom), so its values here have no spin.", "HSE06": -0.01, "LAK": -0.01, "r²SCAN": -0.01, "PBEsol": -0.01}, {"member": "Ti", "note": "In LAK, r²SCAN and PBEsol the oxide's inner atoms hold a little charge at the Fermi level, in the tails of the electrode's states or in states of their own. The clean oxide has filled states of its own in its gap, 1.1 eV under the Fermi level in r²SCAN.", "LAK": 0.11, "r²SCAN": 0.11, "PBEsol": 0.04}], "agreement": {"margin": 0.02, "all methods": {"on_each_member's_sign": {"agree": 3, "disagree": 0, "too_close_to_tell": 1}, "on_each_pair's_order": {"agree": 3, "disagree": 0, "too_close_to_tell": 3}}, "r²SCAN against LAK": {"on_each_member's_sign": {"agree": 3, "disagree": 0, "too_close_to_tell": 1}, "on_each_pair's_order": {"agree": 3, "disagree": 0, "too_close_to_tell": 3}, "mean_difference": 0.0025, "mean_absolute_difference_as_percent_of_the_mean_size": 2.8, "mean_absolute_difference_in_changes_between_members_as_percent_of_their_mean_size": 7.1}, "PBEsol against LAK": {"on_each_member's_sign": {"agree": 3, "disagree": 0, "too_close_to_tell": 1}, "on_each_pair's_order": {"agree": 3, "disagree": 0, "too_close_to_tell": 3}, "mean_difference": -0.025, "mean_absolute_difference_as_percent_of_the_mean_size": 27.8, "mean_absolute_difference_in_changes_between_members_as_percent_of_their_mean_size": 52.4}, "HSE06 against LAK": {"on_each_member's_sign": {"agree": 2, "disagree": 0, "too_close_to_tell": 1}, "on_each_pair's_order": {"agree": 2, "disagree": 0, "too_close_to_tell": 1}, "mean_difference": 0.0167, "mean_absolute_difference_as_percent_of_the_mean_size": 20.0, "mean_absolute_difference_in_changes_between_members_as_percent_of_their_mean_size": 21.4}}}]}